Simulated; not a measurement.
{"material": "amorphous SiO₂/largely crystalline HfO₂ with an oxide layer of 75% Lu and 25% P", "family": "dipole layers between amorphous silica and largely crystalline hafnia", "design": {"dopant": "Lu", "codopant": "P", "share": 25}, "added_cations_1e14_per_cm2": {"Lu": 5.44, "P": 1.81}, "method": "Learned potentials made this structure. NEP89 quenched the two films, and PET-MAD relaxed them, and then, with every mass set to 25 u, melted the middle of the stack at 5000 K, held it at 3200 K for 4.5 ps, cooled it to 1400 K in 9 ps and then to 100 K, and relaxed it. r²SCAN at 500 eV (PAW, Γ point, dipole correction) then relaxed it for up to 12 steps, towards 0.12 eV/Å. Atoms tagged 0 stayed where the potentials put them, and those tagged 2 moved as one body. The undoped stacks' and crystalline oxides' values were calculated beforehand in the DFT code, with the same PAW files. A threshold shift is the vacuum step of a blank, which is the same stack with a layer of HfO₂, less this stack's. In trials with P alone, no chain of bonds joined the silica to the hafnia in 3 of 16 cells. The shift of such a cell is that of two separate faces with the oxide between them, and not of a bonded gate stack.", "check_against_measurements": "This method missed its check: for six elements, differences between mean shifts were 0.32 V off, where 0.25 was allowed and predicting no change gives 0.44. That supports a large change's direction, and not its size. The other quantities are unchecked. No measured shift was compared for Lu. No measured shift was compared for P.", "limits": "There is no silicon channel, gate metal or fixed charge, and the layer was put at the interface by hand. The potentials have no explicit long-range electrostatics. PET-MAD's energies favour large dipoles more than r²SCAN's do, so it probably exaggerates differences between layers. The slab's free faces can set its gap. The melt's height is fixed by an assumed volume for each oxide, which the added thickness mostly repeats.", "note": "This is one small glass. Its step scatters from glass to glass by 0.6 to 1.2 V, depending on the layer, so only the mean of many is a prediction. A state's shares are as the DFT code divides it among the atoms, and another division would give other shares.", "zero_of_the_shifts": "The blank only adds HfO₂ to HfO₂, which should shift nothing, yet its vacuum step lies 0.26 ± 0.05 V from that of the stack with no layer, for an unknown cause. So the zero of these shifts is unsure by about that much, and those from the blank were mostly more negative than the measured ones.", "threshold_shift_of_all_cells_V": {"mean": -0.301, "standard_error": 0.088, "cells": 125, "mean_from_the_stack_with_no_layer": -0.046}, "r2SCAN": {"vacuum_step_hafnia_less_silica_eV": -2.474, "slab_gap_eV": 3.418, "highest_filled_state_shares": {"Si": 0.03, "O": 0.9, "Hf": 0.0, "Lu": 0.08, "P": 0.0}, "lowest_empty_state_shares": {"Si": 0.0, "O": 0.4, "Hf": 0.59, "Lu": 0.0, "P": 0.0}, "threshold_shift_V": 0.557, "largest_force_left_eV_per_angstrom": 0.093, "dopants": {"Lu": {"effective_coordination_number": 4.84, "oxygen_bond_angstrom": 2.185, "share_of_its_oxygens_on_Si": 0.4, "share_of_its_oxygens_on_Hf": 0.36}, "P": {"effective_coordination_number": 3.92, "oxygen_bond_angstrom": 1.543, "share_of_its_oxygens_on_Si": 0.12, "share_of_its_oxygens_on_Hf": 0.12}}, "Si_O_Si_bridges": 43, "oxygens_on_one_Si": 10, "O_O_bonds": 0}, "structure_from_the_learned_potentials": {"cell_angstrom": [10.5, 10.5, 29.0], "elements": "Si Si O O Si O Si O O O O O Si O O O Si O O O O Si O O Si O O O O O Si O O O O O O Si O O Si O O O Si O O O O O O Si O Si O O O Si O Si Si O Si Si Si Si Si O Si O Si O O O O Hf O Hf O O Hf O O Hf Hf Hf O Hf Hf O Hf O O O O O O O O Hf Hf O O O Hf Hf O Hf O O O O O Hf O O Hf Hf O O O Hf O O O O O Hf O O O Hf Hf O O O O Hf Hf Hf O O O O Lu O O Lu O P O O O P Lu O O O O O O Lu O Lu O Lu", "tags": "1110110010101001010011110011100110001110111001110010000001111010000001102221222211111211211112222121222122122211211222111121112111222122112121211111111111111111111111", "positions_angstrom": [[10.106, 9.789, 9.737], [10.038, 2.812, 11.837], [9.644, 8.197, 9.559], [8.092, 8.083, 7.639], [0.032, 2.058, 8.739], [1.236, 9.846, 10.079], [3.524, 4.917, 7.664], [3.116, 3.634, 6.72], [2.467, 2.706, 14.676], [4.098, 6.416, 5.172], [4.46, 2.879, 11.308], [0.769, 2.7, 5.743], [0.901, 2.429, 14.647], [2.774, 8.664, 6.142], [2.64, 6.227, 7.305], [7.809, 1.715, 9.448], [5.498, 5.743, 5.804], [10.256, 4.388, 12.03], [1.29, 6.825, 5.216], [4.812, 10.078, 5.736], [6.265, 6.878, 10.722], [4.6, 4.29, 10.474], [0.632, 0.855, 15.21], [3.659, 0.372, 10.678], [6.309, 0.128, 5.93], [5.06, 5.32, 7.311], [4.518, 7.872, 12.582], [4.123, 5.532, 11.397], [3.61, 4.398, 9.191], [6.863, 2.955, 7.374], [2.055, 2.389, 6.699], [5.183, 1.85, 9.149], [3.183, 8.294, 10.201], [10.346, 6.828, 7.558], [1.585, 2.335, 8.257], [8.13, 5.674, 8.652], [5.496, 10.189, 14.112], [7.891, 1.085, 10.942], [6.307, 0.823, 11.315], [6.619, 6.899, 5.748], [8.211, 6.421, 15.187], [8.511, 2.228, 11.93], [8.495, 5.92, 11.22], [3.594, 10.123, 8.171], [2.75, 7.057, 5.911], [6.239, 4.425, 10.133], [5.916, 5.69, 13.22], [8.994, 10.361, 10.851], [6.418, 1.572, 5.171], [9.166, 7.465, 5.316], [0.039, 2.433, 10.332], [3.431, 10.082, 6.565], [10.021, 4.987, 5.806], [7.791, 7.989, 6.031], [2.642, 0.963, 6.201], [6.151, 4.342, 5.197], [6.517, 0.387, 7.515], [5.26, 6.565, 12.025], [0.306, 2.277, 13.154], [2.93, 9.76, 9.674], [4.888, 1.419, 10.691], [9.66, 3.036, 7.726], [7.26, 5.703, 10.162], [9.029, 7.041, 8.478], [10.364, 6.546, 5.946], [6.956, 3.012, 5.74], [6.589, 1.735, 8.401], [8.534, 3.008, 5.344], [9.867, 3.431, 6.152], [9.465, 9.213, 18.043], [9.689, 5.863, 12.312], [7.341, 9.453, 5.478], [5.971, 7.321, 23.823], [8.363, 9.07, 21.816], [3.163, 0.32, 23.77], [5.386, 3.653, 18.314], [5.642, 2.071, 22.012], [9.78, 0.317, 22.301], [5.97, 0.321, 23.823], [3.114, 9.072, 21.813], [0.315, 7.329, 18.094], [7.083, 4.14, 19.394], [1.634, 1.815, 17.836], [2.807, 2.09, 19.716], [0.289, 3.617, 17.791], [7.114, 9.07, 23.4], [9.854, 5.377, 18.28], [8.173, 2.121, 19.675], [4.529, 7.321, 22.296], [4.736, 3.632, 16.435], [2.86, 9.042, 19.696], [4.172, 1.93, 18.289], [6.847, 9.19, 17.88], [5.642, 5.57, 22.011], [3.113, 2.072, 21.814], [0.721, 0.317, 23.826], [3.113, 5.574, 21.814], [4.236, 9.177, 18.233], [8.411, 3.821, 23.775], [8.459, 5.542, 19.732], [1.866, 5.568, 23.401], [5.97, 3.822, 23.825], [0.391, 9.069, 22.013], [4.245, 7.408, 20.15], [7.116, 5.57, 23.401], [1.866, 2.068, 23.401], [9.347, 7.047, 16.266], [7.115, 2.069, 23.401], [0.721, 3.818, 23.829], [3.162, 3.82, 23.769], [7.142, 7.117, 19.3], [1.847, 3.982, 19.168], [8.363, 2.072, 21.817], [5.412, 7.503, 18.145], [5.343, 0.642, 16.355], [3.163, 7.321, 23.772], [9.778, 7.318, 22.301], [4.53, 3.821, 22.297], [1.713, 0.374, 20.022], [9.558, 7.399, 20.094], [9.493, 3.72, 20.223], [3.088, 5.594, 19.721], [0.391, 5.568, 22.014], [6.714, 2.032, 18.242], [4.258, 0.317, 20.175], [1.768, 7.099, 19.577], [0.39, 2.069, 22.016], [5.608, 0.304, 18.508], [4.234, 3.719, 20.152], [1.447, 9.147, 18.183], [0.722, 7.318, 23.826], [1.867, 9.067, 23.4], [9.779, 3.818, 22.302], [1.416, 6.37, 16.852], [8.412, 7.321, 23.776], [8.412, 0.319, 23.774], [5.142, 7.296, 16.288], [8.143, 8.998, 19.615], [4.53, 0.322, 22.298], [0.339, 0.308, 18.553], [5.641, 9.071, 22.01], [9.535, 0.329, 20.128], [8.363, 5.572, 21.816], [2.553, 7.442, 14.185], [4.406, 8.395, 14.683], [7.628, 0.424, 15.305], [7.05, 0.23, 19.945], [8.422, 9.143, 16.073], [9.572, 2.045, 18.16], [6.165, 0.73, 14.983], [0.242, 3.43, 15.79], [0.343, 8.966, 15.3], [4.591, 5.587, 18.392], [1.362, 10.014, 14.737], [3.44, 1.736, 16.218], [7.429, 5.142, 15.742], [0.422, 6.899, 12.358], [9.212, 5.949, 13.913], [7.441, 7.788, 14.832], [1.534, 9.855, 13.24], [2.736, 10.08, 15.453], [0.757, 6.805, 14.9], [6.006, 2.149, 14.436], [2.263, 8.057, 12.112], [10.084, 0.472, 8.566], [5.86, 4.255, 14.734]]}, "structure_after_r2SCAN": {"cell_angstrom": [10.5, 10.5, 29.0], "elements": "Si Si O O Si O Si O O O O O Si O O O Si O O O O Si O O Si O O O O O Si O O O O O O Si O O Si O O O Si O O O O O O Si O Si O O O Si O Si Si O Si Si Si Si Si O Si O Si O O O O Hf O Hf O O Hf O O Hf Hf Hf O Hf Hf O Hf O O O O O O O O Hf Hf O O O Hf Hf O Hf O O O O O Hf O O Hf Hf O O O Hf O O O O O Hf O O O Hf Hf O O O O Hf Hf Hf O O O O Lu O O Lu O P O O O P Lu O O O O O O Lu O Lu O Lu", "tags": "1110110010101001010011110011100110001110111001110010000001111010000001102221222211111211211112222121222122122211211222111121112111222122112121211111111111111111111111", "positions_angstrom": [[10.115, 9.753, 9.643], [10.13, 2.426, 11.798], [9.651, 8.15, 9.568], [8.092, 8.083, 7.639], [0.022, 1.972, 8.653], [1.24, 9.861, 9.895], [3.524, 4.917, 7.664], [3.116, 3.634, 6.72], [2.669, 1.976, 14.3], [4.098, 6.416, 5.172], [4.475, 2.832, 11.31], [0.769, 2.7, 5.743], [1.097, 1.755, 14.378], [2.774, 8.664, 6.142], [2.64, 6.227, 7.305], [7.807, 1.71, 9.444], [5.498, 5.743, 5.804], [10.607, 3.912, 12.17], [1.29, 6.825, 5.216], [4.812, 10.078, 5.736], [6.621, 6.692, 10.807], [4.65, 4.199, 10.414], [0.822, 0.186, 14.977], [3.641, 0.338, 10.666], [6.309, 0.128, 5.93], [5.06, 5.32, 7.311], [4.83, 7.628, 12.546], [4.268, 5.505, 11.331], [3.602, 4.384, 9.193], [6.863, 2.955, 7.374], [2.055, 2.389, 6.699], [5.173, 1.854, 9.14], [3.217, 8.258, 10.119], [10.346, 6.828, 7.558], [1.585, 2.335, 8.257], [8.13, 5.674, 8.652], [5.938, 9.617, 13.801], [7.879, 1.004, 10.899], [6.295, 0.751, 11.262], [6.619, 6.899, 5.748], [8.496, 5.902, 15.064], [8.527, 2.097, 11.935], [8.746, 5.309, 11.124], [3.594, 10.123, 8.171], [2.75, 7.057, 5.911], [6.278, 4.291, 10.062], [6.162, 5.279, 13.076], [9.0, 10.307, 10.766], [6.418, 1.572, 5.171], [9.166, 7.465, 5.316], [0.015, 2.217, 10.254], [3.431, 10.082, 6.565], [10.021, 4.987, 5.806], [7.791, 7.989, 6.031], [2.642, 0.963, 6.201], [6.151, 4.342, 5.197], [6.517, 0.387, 7.515], [5.565, 6.326, 12.015], [0.375, 1.58, 12.947], [2.908, 9.74, 9.655], [4.873, 1.364, 10.665], [9.66, 3.036, 7.726], [7.431, 5.448, 10.147], [9.029, 7.041, 8.478], [10.364, 6.546, 5.946], [6.956, 3.012, 5.74], [6.589, 1.735, 8.401], [8.534, 3.008, 5.344], [9.867, 3.431, 6.152], [9.791, 8.631, 17.722], [9.945, 5.376, 12.206], [7.341, 9.453, 5.478], [6.29, 6.661, 23.462], [8.683, 8.41, 21.454], [3.483, -0.34, 23.409], [5.711, 3.011, 17.999], [5.961, 1.41, 21.651], [10.1, -0.343, 21.94], [6.29, -0.339, 23.462], [3.433, 8.411, 21.452], [0.615, 6.682, 17.808], [7.412, 3.462, 19.082], [1.967, 1.208, 17.498], [3.134, 1.448, 19.359], [0.612, 2.992, 17.497], [7.434, 8.41, 23.039], [10.146, 4.718, 17.966], [8.501, 1.469, 19.312], [4.848, 6.66, 21.935], [4.994, 3.057, 16.137], [3.19, 8.39, 19.335], [4.506, 1.293, 17.947], [7.17, 8.552, 17.557], [5.961, 4.91, 21.65], [3.432, 1.411, 21.453], [1.041, -0.343, 23.465], [3.432, 4.914, 21.453], [4.552, 8.523, 17.862], [8.731, 3.161, 23.414], [8.758, 4.89, 19.383], [2.186, 4.907, 23.04], [6.29, 3.161, 23.464], [0.711, 8.409, 21.652], [4.585, 6.768, 19.798], [7.435, 4.91, 23.04], [2.186, 1.408, 23.04], [9.671, 6.48, 16.106], [7.435, 1.409, 23.04], [1.04, 3.158, 23.468], [3.481, 3.16, 23.408], [7.484, 6.465, 18.958], [2.177, 3.34, 18.87], [8.682, 1.411, 21.456], [5.751, 6.859, 17.811], [5.618, -0.042, 16.038], [3.482, 6.661, 23.411], [10.098, 6.658, 21.94], [4.849, 3.161, 21.936], [2.052, -0.27, 19.667], [9.893, 6.751, 19.736], [9.833, 3.058, 19.87], [3.409, 4.954, 19.364], [0.71, 4.908, 21.653], [7.034, 1.383, 17.889], [4.589, -0.343, 19.822], [2.108, 6.464, 19.275], [0.71, 1.408, 21.655], [5.932, -0.344, 18.169], [4.568, 3.064, 19.809], [1.76, 8.484, 17.855], [1.042, 6.658, 23.465], [2.187, 8.407, 23.039], [10.098, 3.158, 21.941], [1.72, 5.609, 16.632], [8.731, 6.66, 23.414], [8.732, -0.341, 23.412], [5.424, 6.596, 15.98], [8.47, 8.368, 19.258], [4.85, -0.338, 21.937], [0.683, -0.321, 18.205], [5.96, 8.411, 21.649], [9.874, -0.321, 19.788], [8.682, 4.912, 21.455], [2.88, 6.856, 14.063], [4.635, 7.987, 14.633], [7.968, -0.035, 15.092], [7.38, -0.408, 19.606], [8.861, 8.664, 15.731], [9.899, 1.398, 17.822], [6.503, 0.17, 14.707], [0.509, 2.801, 15.504], [0.659, 8.308, 15.064], [4.953, 4.94, 18.094], [1.628, 9.397, 14.491], [3.784, 1.203, 15.855], [7.698, 4.622, 15.611], [0.677, 6.408, 12.214], [9.448, 5.462, 13.78], [7.761, 7.281, 14.692], [1.821, 9.238, 13.01], [2.989, 9.528, 15.23], [1.096, 6.13, 14.669], [6.233, 1.599, 14.233], [2.65, 7.398, 11.93], [10.032, 0.404, 8.428], [6.16, 3.755, 14.499]]}, "run_times": ["melt and quench of 2 cells with the learned potential PET-MAD, 64 runs (166 atoms): 4,031 to 7,036 s each on 4 vCPUs (AMD EPYC).", "r²SCAN relaxation, 126 runs (166 atoms): 109 to 1,159 s each on 16 vCPUs (AMD EPYC, Intel Xeon).", "HSE06 single point, 4 runs (166 atoms): 487 to 1,197 s each on 16 vCPUs (AMD EPYC, Intel Xeon)."]}